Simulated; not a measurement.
{"formula": "Na2Nb2Se3S", "space_group": "P3m1", "property": "refractive index and optical absorption", "method": {"name": "r²SCAN by independent particles, moved to HSE06's gap, without excitons, local fields, phonons or spin–orbit coupling", "program": "dft", "known_error": "In our tests on 54 crystals with direct gaps over 1.2 eV, it missed the refractive index measured below the gap by 3% on average, while Abbe numbers were about a quarter too high, and absorption near the edge was often only half the measured."}, "notes": ["The onsets share the error of HSE06's gap. In our tests on 150 semiconductors to which it gave 1 to 4 eV, HSE06 missed the measured gap by 0.3 eV on average, and was up to about 1 eV too narrow in ionic ones."], "values": {"refractive_index_at_long_wavelengths": 3.35, "electronic_permittivity": 11.2, "refractive_index_at_589_nm": 3.99, "refractive_index_at_589_nm_by_polarisation": {"across c": 4.4, "along c": 3.11}, "birefringence_at_long_wavelengths": 0.847, "birefringence_at_589_nm": 1.29, "abbe_number": null, "onset_of_direct_absorption_at_1_per_μm_eV": 1.5, "onset_above_band_gap_eV": 0.51, "onset_of_direct_absorption_at_10_per_μm_eV": 1.65, "direct_absorption_at_589_nm_per_μm": 37, "efficiency_of_an_ideal_solar_cell_0.5_μm_thick_by_direct_absorption_percent": 18.7}, "structure": {"cell": {"a": 3.526, "c": 14.685}, "sites": [["Na", "1a", 0, 0, 0], ["Na", "1a", 0, 0, 0.4915], ["Nb", "1a", 0, 0, 0.2357], ["Nb", "1a", 0, 0, 0.7448], ["Se", "1b", "1/3", "2/3", 0.6323], ["Se", "1b", "1/3", "2/3", 0.8572], ["Se", "1c", "2/3", "1/3", 0.3488], ["S", "1c", "2/3", "1/3", 0.1326]], "relaxed_in": "r²SCAN", "starting_structure": "a calculated one from the Open Quantum Materials Database"}, "ground_state": {"method": "r²SCAN", "program": "dft", "energy_above_hull_meV_per_atom": 7, "magnetic_order": "none"}, "notes_on_the_results": {"notes": ["Every transition is moved up by 0.21 eV, which makes the least direct gap 1.28 eV, as in HSE06. The band gap in HSE06 is 1.00 eV, and without phonons nothing is absorbed between the two.", "The transition across r²SCAN's least direct gap, at H, is forbidden or nearly so: its Kane energy 2|p|²/m is under 0.01 eV. The first transition at that point whose mean Kane energy is 1 eV or more lies 0.24 eV higher.", "Some polarisation reaches 1 per μm at 1.50 eV, and at 1.85 eV all of them do, a spread of 0.36 eV. By axis, it is first reached at 1.50 eV across c and 1.85 eV along c.", "Up to 8 eV, the mean ε₂, smoothed by 0.1 eV, has peaks of 13 at 2.2 eV, 11 at 4.6 eV and 11 at 5.5 eV.", "Light of 589 nm lies above the direct gap, so the index there is the real part of a complex one, which we haven't tested and which can change fast with the wavelength. The mean index doesn't rise from 656 nm to 486, where it is 4.36 and 3.25, so it has no Abbe number.", "Sunlight (AM1.5G) offers 48.4 mA/cm² above the band gap of 1.00 eV, of which a film 500 nm thick on a mirror, with no reflection at its front, absorbs 29.2 by direct transitions. With only the radiative loss of a perfect absorber with that gap, a film's efficiency would be 18.7%.", "The remaining notes are on the crystal's structure and ground state.", "At its size, the gap in r²SCAN is typically 20 to 40% too narrow, by our tests, and can be under half the real one."]}, "run_times": {"this_property": ["HSE06 single point with band energies (8 atoms, 144 k-points, bands at 3 k-points): 37 s on 16 vCPUs (AMD EPYC).", "HSE06 single point (8 atoms, 144 k-points): 20 s on 16 vCPUs (Intel Xeon).", "r²SCAN single point with independent-particle optics (8 atoms, 300 k-points, 91 bands, k·p interpolation between the k-points): 36 s on 4 vCPUs (AMD EPYC).", "r²SCAN single point with independent-particle optics (8 atoms, 300 k-points, 1 k-point for the optics, 22 empty bands): 17 s on 4 vCPUs (AMD EPYC).", "Together these used 19 vCPU-minutes."]}}